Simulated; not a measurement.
{"formula": "MgZnSn2As4", "space_group": "I-4", "property": "point defect", "of": {"defect": "interstitial H"}, "method": {"name": "r²SCAN+rVV10 supercell at one k-point, searched from several starting structures in PBEsol, corrected for its size, and set against HSE06's band edges", "program": "VASP 6.6.1, with our DFT code for the band edges and the permittivity, and pydefect 0.10.1 for the correction", "known_error": "Hydrogen's levels were 0.07 eV from measured ones on average in eight semiconductors; formation energies were 0.5 eV off for Schottky and Frenkel pairs, nearly all in halides, and a like calculation of neutral oxygen vacancies was 0.8 eV off."}, "notes": ["Charges from +1 to −1 were calculated, in a supercell of 48 atoms whose images lie 11.1 Å apart. There, at one mean-value k-point, away from Γ, VASP relaxed ten defect structures with PBEsol, and then, with r²SCAN+rVV10, the best at each charge that the defect held. A relaxation stops, often at its first step in the second functional, once it is predicted to gain under 4 meV more in the first or 8 meV in the second, and that gain is counted. One that runs out of steps may have up to 50 meV left. The size correction (after Kumagai and Oba) uses a static permittivity of 13.6 to 14.1 by axis.", "H₂ is taken as no richer than at 1000 K and 1 bar, and all else is at 0 K."], "caution": "Some of these results are doubtful; see the notes after them.", "structure": {"cell": {"a": 5.942, "c": 11.848}, "sites": [["Mg", "2a", 0, 0, 0], ["Zn", "2c", 0, 0.5, 0.25], ["Sn", "2b", 0, 0, 0.5], ["Sn", "2d", 0, 0.5, 0.75], ["As", "8g", 0.2376, 0.2593, 0.1288]], "relaxed_in": "r²SCAN+rVV10", "starting_structure": "a calculated one from the Open Quantum Materials Database"}, "values": {"host_band_gap_eV": 0.97, "stable_charges": [1, -1], "further_charges_may_be_stable": true, "transition_levels": [{"charges": "+1/-1", "above_valence_band_eV": 0.91, "below_conduction_band_eV": 0.06}], "formation_energy_with_fermi_level_at_valence_band_top_eV": {"+1": 0.88, "-1": 2.71}, "formation_energy_with_fermi_level_in_mid_gap_eV": 1.37, "growth_for_these_energies": {"favours_the_defect": "most", "chemical_potentials_from_elements_at_0_K_eV": {"H": -0.71}, "in_equilibrium_with": ["H₂ gas at 1000 K and 1 bar"]}}, "ground_state": {"method": "r²SCAN+rVV10", "program": "our DFT code", "energy_above_hull_meV_per_atom": 8, "magnetic_order": "none"}, "notes_on_the_results": {"notes": ["Aligned by the mean electrostatic potential, HSE06's valence-band top lies 0.18 eV below r²SCAN+rVV10's, and its conduction-band bottom 0.17 eV above r²SCAN+rVV10's, whose gap is 0.62 eV with the supercell's settings. These values leave out spin–orbit coupling, which narrows the ground state's gap by 0.08 eV. Unless it is said below, a deep level stays put while those edges move, so its depth changes by that edge's shift.", "The level (+1/−1) takes more than one electron at once, but there the charge 0 lies 0.06 eV higher by a hydrogen-like estimate, so near that a negative U isn't shown.", "At a charge of +1, it has 1 As at 1.54 Å. At a charge of −1, it has 1 Sn at 1.86 Å and 1 Mg at 2.13 Å.", "The level (+1/−1) lies so near the conduction-band bottom that the charge −1 may not be stable. Only its likeliest places were calculated, so a lower one may have been missed. Only the nearest neighbours are listed, so longer bonds may be left out.", "The remaining notes are on the crystal's structure and ground state.", "At its size, the gap in r²SCAN+rVV10 is typically 20 to 40% too narrow, by our tests, and can be under half the real one."]}, "run_times": {"this_property": ["Our DFT code, r²SCAN single point, 2 runs (8 atoms): 8 s (4×4×4 k-mesh) and 13 s (200 k-points) on 4 vCPUs.", "Our DFT code, r²SCAN single point with band energies, 3 runs (8 atoms): from 9 s (5×5×5 k-mesh, bands at 4 k-points) to 29 s (128 k-points, bands at 97 k-points) on 4 vCPUs (AMD EPYC), summing to 49 s.", "Our DFT code, HSE06 single point with band energies (8 atoms, 75 k-points, bands at 1 k-point): 51 s on 16 vCPUs (AMD EPYC).", "Our DFT code, r²SCAN DFPT Γ-point phonons, permittivity and Born charges with their ground state (8 atoms, 200 k-points, further k-points of its own for the field's response): 2.3 min on 16 vCPUs (AMD EPYC).", "pydefect, finite-size charge corrections, 11 runs: 2 to 3 s each on 4 vCPUs (AMD EPYC), summing to 24 s.", "Its runs, timed or not, include those on the perfect crystal, and any on an element, but not those behind its hull of competing phases."]}}